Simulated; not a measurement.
{"formula": "Ti2InC", "space_group": "P6_3/mmc", "property": "the optical frequencies, with the atoms that move in each", "method": {"name": "lattice dynamics at Γ, starting from the crystal as relaxed in r²SCAN", "program": "our DFT code", "run_in": "r²SCAN", "as_run": ["Our DFT code calculated the vibrations at Γ by perturbation theory in r²SCAN, for the relaxed crystal."], "in_general": "The harmonic frequencies at the zone centre of the primitive cell are calculated in the ground state's own method and magnetic order, for a metal or an insulator. They leave out the longitudinal shift, anharmonicity and the rest of the zone, so they can't show that a crystal is stable. Against 15 or more crystals' measurements, r²SCAN's and HSE06's highest frequency was typically 2 or 3% off, more if soft. Our DFT code gives the force constants, or VASP the forces on displaced atoms, from which our own scripts take them. The scripts impose the crystal's symmetry and the acoustic sum rule, and find the modes."}, "notes": ["Our DFT code calculated the vibrations at Γ by perturbation theory in r²SCAN, for the relaxed crystal."], "values": {"lowest_optical_vibration_at_Γ_in_cm⁻¹": 67, "highest_vibration_at_Γ_without_the_longitudinal_shift_in_cm⁻¹": 632}, "structure": {"cell": {"a": 3.132, "c": 14.138}, "sites": [["Ti", "4f", "1/3", "2/3", 0.5785], ["In", "2c", "1/3", "2/3", 0.25], ["C", "2a", 0, 0, 0]], "relaxed_in": "r²SCAN", "starting_structure": "a calculated one from the Materials Project"}, "notes_on_the_results": {"notes": ["Optical vibrations at Γ in cm⁻¹, each with the element that has the largest share of its kinetic energy: 67 (×2, 100% In), 87 (×2, 89% Ti), 99 (×2, 48% In), 129 (98% In), 147 (90% Ti), 198 (48% In), 261 (×2, 100% Ti), 264 (×2, 100% Ti), 370 (100% Ti), 381 (98% Ti), 579 (89% C), 589 (90% C), 631 (×2, 89% C), 632 (×2, 89% C).", "Each element's frequency in cm⁻¹, if one of its atoms moved in every primitive cell, all in step, with the other atoms held, as a root mean square over sites and directions: Ti 267, In 98 and C 584. That leaves out the forces between an atom and its own copies, the nearest 3.1 Å away, so an atom that moved alone could be far faster. The root mean square of all the frequencies at Γ, with the three acoustic ones as zero, is 351 cm⁻¹."]}, "run_times": {"this_calculation": ["Our DFT code, r²SCAN DFPT Γ-point phonons with their ground state (8 atoms, 1,024 k-points): 2.4 min on 16 vCPUs (AMD EPYC)."]}}